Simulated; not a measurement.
{"formula": "LaAsO3", "space_group": "P2_1/m", "property": "surface energy and band edges", "of": {"face": "(0 0 1)", "termination": "O, with As at 0.16 Å beneath it as cut"}, "method": {"name": "r²SCAN on a slab, with HSE06 for the band edges that are marked so", "program": "dft", "known_error": "In our tests on ten faces, ionisation energies were on average 0.4 eV off in HSE06 and 0.8 in r²SCAN, and up to 1.1 and 1.7 too low (MgO), and seven faces' affinities 0.3 and 0.4 eV off on average, and up to 0.9 and 1.2; the surface energy is untested."}, "notes": ["The cut breaks 8.5 La–As (3.27 Å) and 8.5 La–O (2.62 Å) bonds per nm², for the two new faces together.", "The slab is bare and stoichiometric. A learned potential (PET-OMat) chose its cut and starting positions, from which r²SCAN relaxed it, with its middle held. A reconstruction may have been missed.", "The remaining notes are on the crystal's structure and ground state.", "The gap in r²SCAN is typically 20 to 30% too narrow, by our tests."], "values": {"surface_energy_J_per_m2": 0.58, "ionisation_energy_eV": 5.44, "electron_affinity_eV": 2.26, "ionisation_energy_hse06_eV": 5.93, "electron_affinity_hse06_eV": 1.95, "gap_at_face_eV": 3.18, "tensile_surface_stress_averaged_over_directions_N_per_m": 0.7, "outer_atoms_move_out_from_slab_middle_A": {"O": {"least": -0.37, "greatest": -0.02}}}, "structure": {"cell": {"a": 4.444, "b": 5.321, "c": 6.231, "beta": 105.59}, "sites": [["La", "2e", 0.1629, 0.25, 0.2966], ["As", "2e", 0.4223, 0.25, 0.8532], ["O", "2e", 0.8272, 0.25, 0.8797], ["O", "4f", 0.3071, 0.0031, 0.6581]], "relaxed_in": "r²SCAN", "starting_structure": "a calculated one from the Materials Project", "slab": {"atoms": 80, "thickness_A": 24.0, "surface_cell": {"a": 6.93, "b": 6.93, "gamma": 79.7}}}, "ground_state": {"method": "r²SCAN", "program": "dft", "energy_above_hull_meV_per_atom": 0, "magnetic_order": "none"}, "notes_on_the_results": {"notes": ["Relaxing doubles the face's cell."]}, "run_times": {"this_property": ["The learned potential PET-OMat, first guess at the structure, which DFT may not use (10 atoms): 16 s on 4 vCPUs (AMD EPYC).", "The learned potential PET-OMat, screening and relaxations of candidate slabs, 3 runs (at most 128 atoms): from 85 s (1 face) to 7.3 min (15 faces) on 16 vCPUs (AMD EPYC), summing to 10 min.", "r²SCAN relaxation in a fixed cell, 6 runs (cell with vacuum): from 22 s (40 atoms, 9 k-points, 6 steps) to 94 s (60 atoms, 9 k-points, 11 steps) on 16 vCPUs (AMD EPYC), summing to 4.7 min.", "r²SCAN single point, 6 runs (cell with vacuum): from 14 s (40 atoms, 12 k-points) to 52 s (80 atoms, 9 k-points) on 16 vCPUs (AMD EPYC), summing to 2.5 min.", "r²SCAN single point, 6 runs: from 10 s (10 atoms, 96 k-points) to 40 s (30 atoms, 16 k-points, cell with vacuum) on 4 vCPUs (AMD EPYC), summing to 2.0 min.", "r²SCAN single point with band energies, 3 runs (cell with vacuum): from 41 s (50 atoms, 16 k-points, bands at 22 k-points) to 2.5 min (80 atoms, 9 k-points, bands at 20 k-points) on 16 vCPUs (AMD EPYC), summing to 4.1 min.", "r²SCAN single point with band energies, 2 runs (10 atoms, bands at 1 k-point): 7 s (36 k-points) and 8 s (48 k-points) on 4 vCPUs (AMD EPYC).", "HSE06 single point with band energies (10 atoms, 36 k-points, bands at 3 k-points): 12 s on 16 vCPUs (AMD EPYC).", "HSE06 single point, 3 runs (cell with vacuum): from 6.0 min (30 atoms, 6 k-points) to 24 min (60 atoms, 4 k-points) on 16 vCPUs (AMD EPYC), summing to 43 min.", "Together these used 17 vCPU-hours.", "These runs were for 3 cuts of its faces together."]}}